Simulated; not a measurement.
{"material": "amorphous Sc₀.₆Ti₀.₄O₁.₇ on monolayer MoS₂", "family": "amorphous insulators on monolayer channels", "design": {"channel": "MoS2", "host": "Sc", "guest": "Ti", "share": 0.4, "nitrogen": 0}, "what": "one periodic stack of amorphous Sc₀.₆Ti₀.₄O₁.₇ and monolayer MoS₂, with two interfaces", "formula": "Mo12Sc26Ti17H8O77S24", "method": "A stack is periodic, with one perfect trigonal prismatic sheet of 12 formula units between the two faces of a film of the insulator. The film was melted and quenched alone by the learned potential PET-MAD, with every mass set to 25 u, and four hydrogens on each face, which extra anions balance (two H₂O in an oxide). Restraints kept it within 21 Å, the anions apart, and each hydrogen on an anion near its face. That potential, with D3's dispersion, laid the sheet on the film and set the stack's height. Then r²SCAN+rVV10 relaxed its atoms for up to about eight steps at Γ, and r²SCAN at one other k-point lined up the sheet and the film's middle by the potentials at their atoms. The insulator's edges are medians over 6 cells of the glass alone, which PET-MAD quenched and r²SCAN relaxed. They are from PBE0 with 1/ε∞ of exact exchange, in one snapshot of PET-MAD's zero-point and 300 K vibrations. The sheet is cut from the 2H crystal, as r²SCAN+rVV10 relaxes that. Its edges are the free sheet's in HSE06, each moved as spin–orbit coupling moves r²SCAN's. The code is our DFT code, but for the crystal, the spin–orbit shifts and the glass's ε∞, which are VASP's.", "check_against_measurements": {"summary": "This method failed its check, against 20 barriers for holes by photoemission on MoS₂ and WS₂ of one or more layers. A change of insulator was 1.31 eV off (root mean square), where 0.5 was allowed and predicting no change gives 1.28. The values were 1.0 eV off, and the worst, one each of TiO₂ and ZnO, 2.5 eV. Three changes of channel on silica were 0.95 eV off, against 0.57. Six conduction edges by internal photoemission were from 0.4 eV too low to 1.4 eV too high. These figures are from before hydrogen was tethered to the anions in the melt. The channel's gap, which the barrier for electrons subtracts, is unchecked, as are the density, the permittivity and the bonds.", "properties": {}}, "caveats": ["The barriers rest on the dipoles of the film's faces, which the potential and the assumed amount of hydrogen set, and the standard errors leave that out. The potential feels no long-range field, and nothing keeps a film unpolarised. So a stack's barriers are for the film's middle, between faces whose own can differ by 2 eV. An insulator that is grown on a sheet may meet it quite differently, and its screening of the sheet's gap isn't included.", "A stack has a gap if r²SCAN gives it over 0.3 eV at its one k-point. The others are averaged in, and the mean is unsound if they are the majority.", "By our own rule, a cell is partly crystallised if its cations' strongest Bragg peak is over half a perfect crystal's. Glassy ones have 0.15 to 0.4 of it, and some lie between.", "The hybrid's gaps of these glasses can miss those of real films by about 2 eV either way. Silica's is 9.9 eV against a measured 8.9 (Afanas'ev and Stesmans, 2000).", "The quick quench leaves defects in some films, such as molecules of water, or silicon with under four anions."], "this_stack": {"electron_barrier_ev": 1.858, "hole_barrier_ev": 1.285, "r2scan_gap_at_one_k_point_ev": 2.061}, "mean_of_all_stacks": {"electron_barrier_ev": 1.557, "hole_barrier_ev": 1.588, "percent_with_a_gap": 100.0}, "partly_crystallised": false, "strongest_bragg_peak_of_the_cations": 0.221, "closest_pair_across_without_hydrogen": {"atoms": "S–O", "angstrom": 2.92}, "hydrogens_on_no_anion": 0, "oxygens_with_two_or_more_hydrogens": 0, "quench_ps": 14.7, "structure_from_learned_potential": {"lattice_angstrom": [[11.0, 0.0, 0.0], [-5.5, 9.526, 0.0], [0.0, 0.0, 21.354]], "sites_fractional": [["Mo", 0.1442, 0.6493, 0.0687], ["S", 0.8106, 0.3173, 0.9954], ["S", 0.8094, 0.3142, 0.1414], ["Mo", 0.3112, 0.983, 0.0686], ["S", 0.9767, 0.6498, 0.997], ["S", 0.9783, 0.6491, 0.1425], ["Mo", 0.1437, 0.1489, 0.0691], ["S", 0.8107, 0.8149, 0.9965], ["S", 0.8084, 0.8171, 0.1416], ["Mo", 0.3128, 0.4817, 0.069], ["S", 0.9778, 0.1488, 0.9951], ["S", 0.9752, 0.1486, 0.1409], ["Mo", 0.4787, 0.8177, 0.0675], ["S", 0.1468, 0.4814, 0.9976], ["S", 0.1436, 0.4818, 0.14], ["Mo", 0.4771, 0.3148, 0.0694], ["S", 0.1436, 0.982, 0.9966], ["S", 0.1451, 0.9834, 0.1422], ["Mo", 0.6446, 0.6492, 0.0689], ["S", 0.3114, 0.3152, 0.9962], ["S", 0.3108, 0.3152, 0.1423], ["Mo", 0.8094, 0.9828, 0.0677], ["S", 0.4785, 0.6491, 0.9955], ["S", 0.4799, 0.652, 0.1399], ["Mo", 0.6434, 0.1495, 0.0678], ["S", 0.3101, 0.8154, 0.9951], ["S", 0.312, 0.8164, 0.1411], ["Mo", 0.811, 0.4822, 0.0699], ["S", 0.4765, 0.1494, 0.9957], ["S", 0.4778, 0.1487, 0.1414], ["Mo", 0.9772, 0.8159, 0.07], ["S", 0.6443, 0.4823, 0.9981], ["S", 0.6437, 0.4825, 0.1422], ["Mo", 0.9759, 0.3144, 0.0682], ["S", 0.6441, 0.9838, 0.9942], ["S", 0.6443, 0.9846, 0.1406], ["O", 0.5889, 0.2431, 0.3629], ["Ti", 0.9786, 0.4433, 0.5324], ["Ti", 0.5894, 0.6677, 0.571], ["O", 0.3666, 0.517, 0.3851], ["O", 0.3069, 0.9809, 0.3397], ["Sc", 0.7081, 0.9473, 0.6605], ["Sc", 0.6139, 0.5364, 0.7868], ["Sc", 0.6314, 0.2127, 0.6548], ["O", 0.3181, 0.0053, 0.5658], ["Sc", 0.0716, 0.421, 0.7988], ["O", 0.4047, 0.485, 0.5941], ["O", 0.6978, 0.6627, 0.4978], ["Ti", 0.4735, 0.8522, 0.4763], ["O", 0.8684, 0.322, 0.8199], ["O", 0.9938, 0.806, 0.5337], ["O", 0.3175, 0.2443, 0.6652], ["Ti", 0.163, 0.8145, 0.382], ["O", 0.9162, 0.9615, 0.4873], ["O", 0.9665, 0.6614, 0.3893], ["O", 0.0341, 0.4349, 0.7039], ["O", 0.9288, 0.6092, 0.6697], ["O", 0.787, 0.9809, 0.8628], ["Sc", 0.1321, 0.1021, 0.4575], ["O", 0.6761, 0.5544, 0.6021], ["O", 0.0083, 0.893, 0.6521], ["Ti", 0.8067, 0.9881, 0.4258], ["O", 0.0774, 0.2104, 0.673], ["O", 0.1671, 0.6743, 0.3268], ["Sc", 0.1966, 0.2156, 0.7495], ["O", 0.7373, 0.0895, 0.3789], ["O", 0.8316, 0.3099, 0.5953], ["Ti", 0.9567, 0.9337, 0.5773], ["O", 0.4944, 0.024, 0.4596], ["Ti", 0.7792, 0.8417, 0.8176], ["O", 0.5992, 0.6898, 0.8247], ["Ti", 0.0948, 0.6303, 0.6832], ["O", 0.5381, 0.2825, 0.5835], ["O", 0.4782, 0.7868, 0.4], ["O", 0.8667, 0.0828, 0.5945], ["O", 0.4444, 0.3166, 0.305], ["O", 0.9782, 0.4055, 0.2677], ["Sc", 0.5653, 0.6372, 0.4221], ["O", 0.0987, 0.379, 0.5871], ["O", 0.9596, 0.875, 0.8575], ["O", 0.0974, 0.2055, 0.2706], ["Sc", 0.8179, 0.1204, 0.7977], ["O", 0.2518, 0.8973, 0.8357], ["Ti", 0.9626, 0.2774, 0.6555], ["Sc", 0.2893, 0.5909, 0.5785], ["O", 0.0798, 0.5336, 0.8813], ["O", 0.2755, 0.5562, 0.7982], ["O", 0.6602, 0.2626, 0.4921], ["Ti", 0.9537, 0.5246, 0.3314], ["O", 0.7894, 0.9334, 0.7437], ["Sc", 0.4458, 0.6863, 0.7523], ["O", 0.1112, 0.6782, 0.768], ["O", 0.5376, 0.7808, 0.6125], ["O", 0.5304, 0.8094, 0.2725], ["O", 0.1763, 0.0277, 0.7473], ["O", 0.2148, 0.8267, 0.651], ["O", 0.6207, 0.4753, 0.4188], ["O", 0.1493, 0.5263, 0.4827], ["O", 0.1146, 0.3696, 0.3648], ["Sc", 0.0365, 0.0238, 0.3163], ["Ti", 0.412, 0.8744, 0.6398], ["Sc", 0.7245, 0.8117, 0.2886], ["O", 0.7986, 0.5111, 0.2951], ["O", 0.3049, 0.6649, 0.6687], ["O", 0.3922, 0.3563, 0.7933], ["O", 0.9189, 0.8214, 0.2779], ["Sc", 0.8165, 0.7006, 0.6738], ["Sc", 0.4337, 0.9768, 0.7795], ["O", 0.2124, 0.3038, 0.4887], ["Sc", 0.6844, 0.4588, 0.5191], ["O", 0.2275, 0.1764, 0.3664], ["O", 0.8842, 0.5255, 0.5039], ["O", 0.7693, 0.8169, 0.6102], ["Ti", 0.6236, 0.4529, 0.3339], ["O", 0.5645, 0.5912, 0.7062], ["O", 0.6334, 0.3644, 0.7177], ["Sc", 0.1683, 0.7928, 0.5466], ["O", 0.1359, 0.0877, 0.5634], ["Sc", 0.6983, 0.3158, 0.7998], ["O", 0.3615, 0.1661, 0.4577], ["Sc", 0.8932, 0.7607, 0.4507], ["Sc", 0.0733, 0.8426, 0.7894], ["Sc", 0.3546, 0.676, 0.3261], ["O", 0.662, 0.4368, 0.8571], ["Ti", 0.7664, 0.1348, 0.5449], ["Sc", 0.2141, 0.2848, 0.5923], ["Sc", 0.935, 0.221, 0.3209], ["O", 0.4331, 0.0527, 0.6858], ["O", 0.829, 0.7052, 0.7696], ["O", 0.3091, 0.5263, 0.2603], ["Ti", 0.4588, 0.1324, 0.518], ["O", 0.5225, 0.8917, 0.7098], ["O", 0.6758, 0.9585, 0.4933], ["O", 0.6119, 0.1173, 0.8106], ["O", 0.3579, 0.7965, 0.5525], ["O", 0.8707, 0.3661, 0.3774], ["O", 0.5936, 0.0475, 0.5956], ["O", 0.0447, 0.2272, 0.7975], ["O", 0.0697, 0.9184, 0.4021], ["O", 0.4651, 0.6583, 0.5028], ["O", 0.7557, 0.8163, 0.3905], ["O", 0.982, 0.109, 0.393], ["O", 0.4387, 0.817, 0.8178], ["O", 0.095, 0.599, 0.5858], ["Sc", 0.271, 0.3478, 0.3094], ["Ti", 0.387, 0.1579, 0.3673], ["Ti", 0.2077, 0.4289, 0.4365], ["O", 0.7833, 0.166, 0.699], ["O", 0.8874, 0.2492, 0.4849], ["Sc", 0.2456, 0.7116, 0.8466], ["Ti", 0.7096, 0.2249, 0.4142], ["O", 0.2346, 0.8054, 0.4532], ["O", 0.6047, 0.6045, 0.3179], ["O", 0.8473, 0.0121, 0.2893], ["Sc", 0.5105, 0.4128, 0.6544], ["Sc", 0.2341, 0.0275, 0.654], ["H", 0.3687, 0.5605, 0.2237], ["H", 0.9103, 0.7299, 0.2814], ["H", 0.5492, 0.9049, 0.2704], ["H", 0.0625, 0.4419, 0.2426], ["H", 0.6662, 0.4522, 0.9018], ["H", 0.986, 0.4992, 0.8963], ["H", 0.9979, 0.9527, 0.8864], ["H", 0.3709, 0.3626, 0.8367]]}, "structure_after_r2scan": {"lattice_angstrom": [[11.0, 0.0, 0.0], [-5.5, 9.526, 0.0], [0.0, 0.0, 21.354]], "sites_fractional": [["Mo", 0.1186, 0.5676, 0.0681], ["S", 0.7857, 0.236, 0.9949], ["S", 0.7848, 0.2327, 0.142], ["Mo", 0.2854, 0.9021, 0.0682], ["S", 0.9498, 0.5679, 0.9969], ["S", 0.9532, 0.5692, 0.1421], ["Mo", 0.1185, 0.0683, 0.0687], ["S", 0.7858, 0.7337, 0.9941], ["S", 0.7829, 0.7356, 0.1411], ["Mo", 0.285, 0.4007, 0.0682], ["S", 0.9536, 0.069, 0.9944], ["S", 0.9499, 0.0662, 0.1408], ["Mo", 0.4529, 0.7359, 0.0667], ["S", 0.1187, 0.4, 0.9953], ["S", 0.1176, 0.3997, 0.1405], ["Mo", 0.4507, 0.2337, 0.0693], ["S", 0.1181, 0.9014, 0.9956], ["S", 0.1196, 0.9024, 0.142], ["Mo", 0.6193, 0.5684, 0.0679], ["S", 0.2852, 0.2342, 0.9953], ["S", 0.2846, 0.2351, 0.1423], ["Mo", 0.7852, 0.9015, 0.0662], ["S", 0.4522, 0.5672, 0.9942], ["S", 0.4541, 0.5699, 0.1393], ["Mo", 0.6186, 0.0685, 0.0674], ["S", 0.2849, 0.7356, 0.9945], ["S", 0.2866, 0.7353, 0.1406], ["Mo", 0.7855, 0.4009, 0.0698], ["S", 0.4512, 0.0688, 0.9949], ["S", 0.4523, 0.0672, 0.1418], ["Mo", 0.9516, 0.7356, 0.0691], ["S", 0.6179, 0.3992, 0.9975], ["S", 0.6181, 0.4016, 0.1424], ["Mo", 0.9515, 0.2337, 0.068], ["S", 0.6186, 0.9027, 0.9931], ["S", 0.6198, 0.902, 0.1392], ["O", 0.5943, 0.2635, 0.3636], ["Ti", 0.9862, 0.4672, 0.5327], ["Ti", 0.5971, 0.6872, 0.5731], ["O", 0.3719, 0.5381, 0.3858], ["O", 0.3111, 0.0023, 0.3399], ["Sc", 0.7157, 0.9723, 0.6591], ["Sc", 0.6288, 0.567, 0.7886], ["Sc", 0.6382, 0.2364, 0.6549], ["O", 0.3268, 0.0238, 0.5699], ["Sc", 0.0857, 0.4459, 0.7987], ["O", 0.4102, 0.5071, 0.598], ["O", 0.703, 0.6791, 0.4991], ["Ti", 0.4908, 0.8712, 0.4814], ["O", 0.8833, 0.3503, 0.8209], ["O", 0.9965, 0.8259, 0.5346], ["O", 0.3229, 0.2611, 0.6636], ["Ti", 0.1628, 0.8363, 0.3812], ["O", 0.9202, 0.9805, 0.4862], ["O", 0.9644, 0.6843, 0.3836], ["O", 0.0461, 0.4575, 0.7038], ["O", 0.9384, 0.6366, 0.6736], ["O", 0.7985, 0.0096, 0.8629], ["Sc", 0.1371, 0.1232, 0.4573], ["O", 0.6809, 0.5744, 0.6043], ["O", 0.0163, 0.9191, 0.6516], ["Ti", 0.8128, 0.0082, 0.4229], ["O", 0.0838, 0.2282, 0.6715], ["O", 0.1731, 0.6966, 0.3282], ["Sc", 0.2041, 0.2354, 0.748], ["O", 0.7454, 0.1189, 0.3813], ["O", 0.8398, 0.3338, 0.5953], ["Ti", 0.9627, 0.9571, 0.5762], ["O", 0.4866, 0.0307, 0.4665], ["Ti", 0.7911, 0.8698, 0.8178], ["O", 0.612, 0.7182, 0.8258], ["Ti", 0.1032, 0.6528, 0.6853], ["O", 0.5458, 0.3047, 0.5852], ["O", 0.4851, 0.8079, 0.4031], ["O", 0.8748, 0.108, 0.5932], ["O", 0.4472, 0.3359, 0.305], ["O", 0.9976, 0.4346, 0.2664], ["Sc", 0.5709, 0.6515, 0.4232], ["O", 0.1066, 0.4008, 0.5866], ["O", 0.974, 0.9088, 0.858], ["O", 0.0983, 0.2248, 0.2714], ["Sc", 0.8284, 0.1469, 0.7969], ["O", 0.2631, 0.9159, 0.8383], ["Ti", 0.9726, 0.3007, 0.655], ["Sc", 0.2969, 0.6127, 0.5803], ["O", 0.1052, 0.5496, 0.8848], ["O", 0.2941, 0.5763, 0.7974], ["O", 0.6628, 0.278, 0.4928], ["Ti", 0.9593, 0.5507, 0.3269], ["O", 0.7962, 0.9563, 0.7431], ["Sc", 0.4601, 0.7144, 0.7485], ["O", 0.1204, 0.6936, 0.7718], ["O", 0.5434, 0.8034, 0.6113], ["O", 0.533, 0.8226, 0.2746], ["O", 0.1879, 0.048, 0.7492], ["O", 0.2214, 0.8477, 0.6543], ["O", 0.6256, 0.4932, 0.4188], ["O", 0.1579, 0.5506, 0.4837], ["O", 0.1209, 0.3902, 0.3649], ["Sc", 0.039, 0.0438, 0.3175], ["Ti", 0.419, 0.9003, 0.6387], ["Sc", 0.7268, 0.8264, 0.2915], ["O", 0.7983, 0.5258, 0.2912], ["O", 0.3144, 0.6898, 0.6698], ["O", 0.4005, 0.4026, 0.7799], ["O", 0.9234, 0.8451, 0.2748], ["Sc", 0.8247, 0.7275, 0.6754], ["Sc", 0.4438, 0.0013, 0.7792], ["O", 0.2209, 0.3265, 0.4888], ["Sc", 0.6889, 0.4777, 0.5218], ["O", 0.2318, 0.1972, 0.3667], ["O", 0.8889, 0.547, 0.5033], ["O", 0.7763, 0.8404, 0.6097], ["Ti", 0.6272, 0.4694, 0.3333], ["O", 0.59, 0.6297, 0.7055], ["O", 0.6414, 0.3877, 0.7183], ["Sc", 0.1706, 0.8134, 0.5488], ["O", 0.1434, 0.1084, 0.5612], ["Sc", 0.7134, 0.3437, 0.799], ["O", 0.364, 0.1822, 0.4579], ["Sc", 0.8979, 0.7792, 0.4511], ["Sc", 0.0846, 0.8638, 0.793], ["Sc", 0.3588, 0.6979, 0.3296], ["O", 0.6717, 0.4604, 0.8568], ["Ti", 0.7749, 0.161, 0.5443], ["Sc", 0.2216, 0.3053, 0.5916], ["Sc", 0.942, 0.2458, 0.3209], ["O", 0.4415, 0.0766, 0.686], ["O", 0.8414, 0.7305, 0.7725], ["O", 0.2971, 0.5447, 0.2615], ["Ti", 0.4623, 0.1509, 0.519], ["O", 0.5326, 0.9187, 0.7081], ["O", 0.6891, 0.9843, 0.4931], ["O", 0.6248, 0.1448, 0.8081], ["O", 0.3601, 0.815, 0.5523], ["O", 0.8828, 0.3959, 0.3757], ["O", 0.6041, 0.0701, 0.5962], ["O", 0.0545, 0.2508, 0.7957], ["O", 0.0684, 0.9401, 0.3997], ["O", 0.4722, 0.6759, 0.5047], ["O", 0.7592, 0.831, 0.3913], ["O", 0.9892, 0.1341, 0.3944], ["O", 0.4513, 0.841, 0.8151], ["O", 0.1006, 0.6204, 0.5879], ["Sc", 0.2743, 0.3678, 0.3107], ["Ti", 0.392, 0.1785, 0.3675], ["Ti", 0.2127, 0.4505, 0.4373], ["O", 0.7932, 0.1904, 0.6986], ["O", 0.897, 0.2804, 0.4846], ["Sc", 0.2619, 0.733, 0.8475], ["Ti", 0.7251, 0.2587, 0.4144], ["O", 0.2143, 0.8228, 0.4555], ["O", 0.6059, 0.6207, 0.3185], ["O", 0.8451, 0.0283, 0.2967], ["Sc", 0.5143, 0.4359, 0.6598], ["Sc", 0.2395, 0.0476, 0.655], ["H", 0.367, 0.5793, 0.2287], ["H", 0.9168, 0.7549, 0.2807], ["H", 0.5531, 0.9178, 0.2678], ["H", 0.0972, 0.4731, 0.2568], ["H", 0.6437, 0.4475, 0.9002], ["H", 0.0093, 0.5184, 0.8962], ["H", 0.0101, 0.9902, 0.8847], ["H", 0.3649, 0.4605, 0.799]]}, "definitions": "The barrier for holes is the channel's valence edge less the insulator's, and that for electrons is the insulator's conduction edge less the channel's. By our own rule, the glass's valence edge passes over one filled level for every 20 anions, which in oxides usually puts it 0.2 to 0.7 eV under the highest, and with nitrogen can put it further. Its conduction edge passes over up to as many empty levels that are spread over fewer than ten atoms.", "run_times": ["r²SCAN and HSE06 on the channel in our DFT code, 2 runs (3 to 12 atoms): 8 to 30 s each on 16 vCPUs (AMD EPYC, Intel Xeon).", "melt, quench and vibrations of the glass with PET-MAD, 6 runs (108 atoms): 1,281 to 2,616 s each on 4 vCPUs (AMD EPYC, Intel Xeon).", "r²SCAN relaxation of the glass in our DFT code, 6 runs (108 atoms): 129 to 663 s each on 16 vCPUs (AMD EPYC, Intel Xeon).", "levels of the glass in our DFT code, once with HSE06 and twice with dielectric-dependent PBE0, 6 runs (108 atoms): 391 to 522 s each on 16 vCPUs (AMD EPYC, Intel Xeon).", "melt and quench of the film with PET-MAD, 16 runs (128 atoms): 1,856 to 2,106 s each on 4 vCPUs (AMD EPYC).", "relaxation of the sheet on the film with PET-MAD and D3, 16 runs (164 atoms): 491 to 1,086 s each on 4 vCPUs (AMD EPYC).", "r²SCAN+rVV10 relaxation of the stack in our DFT code, 16 runs (164 atoms): 78 to 210 s each on 16 vCPUs (AMD EPYC, Intel Xeon)."]}